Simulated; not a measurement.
{"formula": "NaSr3Y(PO4)3F", "space_group": "P-3", "property": "orbital make-up of the electronic states", "method": {"name": "r²SCAN, with Löwdin's projections of the states", "program": "our DFT code", "known_error": "In our tests on 61 crystals, our DFT code and VASP agreed within 0.05 eV on a centre and 1 point on a share nine times in ten, but another choice of orbitals often changes a share by 10 to 60% of itself, and typically moves a centre by 0.1 eV, or by 0.3 for an early metal's d and 0.7 for a metal's p."}, "notes": ["Our DFT code projects the states on free atoms' orbitals, made orthogonal by Löwdin's method, and our own script averages over energy, so counts and shares are approximate.", "A shell's centre is the mean energy of the middle 80% of its filled states, over all its element's atoms, and its marks are the means around their 10% and 90% points. Its count includes its share of the bonds, so a formally empty shell has one too.", "What a shell has below the lowest energy that is counted, as in the 2s bands of N, O and F, is left out, so its count can be short.", "Energies are from the valence-band top, and states are counted down to −12 eV. A shell may have gaps between its marks, so its centre is a mean and needn't be a level. Weight in a distant band can pull a mark far out, and the centre too.", "The shares of the highest filled and the lowest empty state are means over any states that are degenerate with them. Those within 0.3 eV can differ, since a flatter band nearby can outweigh that state.", "The empty d shell of Sr is projected on for the shares, and not for the counts.", "The d shells of Sr and Y are wide enough to take in part of the neighbours' states, so their weight in the filled states can be too high.", "The remaining notes are on the crystal's structure and ground state.", "The gap in r²SCAN is typically 20 to 30% too narrow, by our tests."], "caution": "Some of these results are doubtful; see the notes after them.", "values": {"filled_shells": {"Y 4d": {"electrons_per_atom": 1.1, "centre_eV": -2.97, "lower_mark_eV": -5.5, "upper_mark_eV": -0.6}, "P 3p": {"electrons_per_atom": 1.0, "centre_eV": -4.56, "lower_mark_eV": -5.1, "upper_mark_eV": -3.1}, "O 2p": {"electrons_per_atom": 5.1, "centre_eV": -2.23, "lower_mark_eV": -5.2, "upper_mark_eV": -0.3}, "F 2p": {"electrons_per_atom": 5.8, "centre_eV": -2.36, "lower_mark_eV": -2.8, "upper_mark_eV": -1.7}}, "shares_within_0.3_eV_of_the_valence_band_top_percent": {"O 2p": 96, "Sr 4d": 1, "the rest": 1}, "shares_within_0.3_eV_of_the_conduction_band_bottom_percent": {"Y 4d": 5, "Sr 4d": 3, "O 2p": 2, "the rest": 89}, "shares_of_the_highest_filled_state_percent": {"O 2p": 98, "the rest": 1}, "shares_of_the_lowest_empty_state_percent": {"Y 4d": 3, "Sr 4d": 2, "O 2p": 1, "the rest": 93}}, "structure": {"cell": {"a": 9.524, "c": 7.118}, "sites": [["Na", "2d", "1/3", "2/3", 0.0241], ["Sr", "6g", 0.0218, 0.2595, 0.2397], ["Y", "2d", "1/3", "2/3", 0.5241], ["P", "6g", 0.031, 0.407, 0.7386], ["O", "6g", 0.0438, 0.3035, 0.8953], ["O", "6g", 0.1075, 0.3803, 0.5595], ["O", "6g", 0.1332, 0.5907, 0.7766], ["O", "6g", 0.1489, 0.6446, 0.2873], ["F", "2c", 0, 0, 0.2888]], "relaxed_in": "r²SCAN", "starting_structure": "a calculated one from the Materials Cloud three-dimensional crystals database, as copied in the data set Massive Atomic Diversity"}, "ground_state": {"method": "r²SCAN", "program": "our DFT code", "energy_above_hull_meV_per_atom": 0, "magnetic_order": "none"}, "notes_on_the_results": {"notes": ["The rest of the states lies in shells that aren't named, such as most elements' outer s, or in no orbital, as between the atoms. At the conduction-band bottom it is so large that the named shells are a poor description. Most metals' empty p shells aren't projected on, so their neighbours' counts and shares take in part of that weight."]}, "run_times": {"this_property": ["Our DFT code, r²SCAN single point with density of states, 2 runs (42 atoms, 36 k-points, 392-point k-mesh for the density of states): 58 to 63 s each on 16 vCPUs (AMD EPYC).", "Of these, the runs added for the analysis of the shells (methods run: r²SCAN) used 17 vCPU-minutes.", "Of these, the runs added for the analysis of the band edges (methods run: r²SCAN) used 15 vCPU-minutes.", "A calculation may also rest on runs that weren't added for it."]}}